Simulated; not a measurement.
{"formula": "Ti4V2Si3C3", "space_group": "C2/c", "property": "optical response and colour of a metal", "method": {"name": "r²SCAN", "program": "dft", "known_error": "In our tests on 21 metals, its reflectance near 633 nm missed the measured one by 4 percentage points in the median, but by 19 to 28 in copper, TiN and AuAl₂, and in an earlier test by 38 in VN."}, "notes": ["The spectrum is that of independent particles, without local fields or spin–orbit coupling. The free electrons' damping isn't calculated, but taken as 0.1 eV. The transitions between bands are smeared by 0.1 eV, and their lifetimes, which would smooth peaks and dips, are left out.", "A reflectance is a flat surface's at normal incidence, and the colour is that of its mirror reflection in daylight. They and ε are means over polarisations. The film is free-standing and has that mean ε, and the sunlight is AM1.5G. The sphere is far smaller than the wavelength, and a value for a range is a mean over photon energy.", "The lowest plasmon is taken as the first energy at which ε₁ rises through zero with an ε₂ under 2, or under 5 if that zero is sharp. The strongest peak of energy loss can lie far higher. Over 8 eV ε₁ often grazes zero, so the plasmon can be many eV wide, and another zero could have counted. Its energy hasn't been tested against measurement."], "structure": {"cell": {"a": 8.99, "b": 5.192, "c": 12.924, "beta": 103.46}, "sites": [["Ti", "8f", 0.1155, 0.0813, 0.0962], ["Ti", "8f", 0.2168, 0.0844, 0.4038], ["V", "8f", 0.0562, 0.4152, 0.9147], ["Si", "4e", 0, 0.8762, 0.25], ["Si", "8f", 0.1461, 0.4384, 0.2496], ["C", "4c", 0.25, 0.25, 0], ["C", "8f", 0.0825, 0.2525, 0.5]], "relaxed_in": "r²SCAN", "starting_structure": "a calculated one from the Open Quantum Materials Database"}, "values": {"unscreened_plasma_energy_of_free_electrons_eV": 3.62, "least_unscreened_plasma_energy_over_polarisations_eV": 2.67, "polarisation_of_plasmon_and_onset": "in the direction in which the crystal conducts best", "lowest_plasmon_eV": 20.41, "interband_onset_eV": null, "reflectance_percent": {"450 nm": 46, "550 nm": 46, "633 nm": 46, "650 nm": 46}, "permittivity_at_633_nm": {"ε1": 4.8, "ε2": 16}, "interband_ε2": {"0.5 eV": 60, "0.75 eV": 35, "1 eV": 25, "1.25 eV": 20, "1.5 eV": 20, "2 eV": 16, "3 eV": 15, "5 eV": 12}, "colour_CIELAB": {"L*": 73, "a*": 0, "b*": 0, "C*": 0}, "sunlight_absorbed_by_an_opaque_piece_percent": 46, "daylight_through_a_10_nm_film_percent": 27, "width_of_hyperbolic_range_eV": 0.0, "absorption_of_a_small_sphere_in_water_um2_per_um3": {"400 to 700 nm": 12, "700 to 1350 nm": 6.6}, "mean_interband_ε2_from_800_to_2500_nm": 29}, "ground_state": {"method": "r²SCAN", "program": "dft", "energy_above_hull_meV_per_atom": 45, "magnetic_order": "none"}, "notes_on_the_results": {"notes": ["The free electrons' plasma energy is 3.62 eV (4.1 along a, 4.0 along b and 2.7 perpendicular to the ab plane). The plasmon is given for light polarised in the direction in which the crystal conducts best. That polarisation's ε₁ first rises through zero at 1.56 eV, but with an ε₂ of 20 that is too damped to count as a plasmon. The lowest zero that is sharp, or has little loss, is the plasmon at 20.41 eV.", "For light polarised in the direction in which the crystal conducts best, the ε₂ of the transitions between bands is already over 1 at 0.3 eV, the lowest energy that is looked at, so no onset is given. A clear window, in which it stays under 1 just above the plasmon, is looked for only where the plasmon lies under 5 eV.", "At 633 nm, depending on the polarisation, the reflectance runs from 45 to 47%, a contrast of 2 points.", "The absorption of a small sphere of it in water has no strong, clear peak between 0.5 and 5 eV, but rises to 37 μm² per μm³ by 5 eV. The sphere's plasmon needs ε₁ near −3.5 and a small ε₂.", "From 3.56 eV to 4.10 eV, ε₁ is negative for one polarisation and positive for another, and that is the widest of several such stretches. But to count as hyperbolic it has to be larger in size than ε₂ in both, and no such range is 0.05 eV wide. Within that stretch it comes nearest at 3.72 eV, where ε is −1.0 + 15i along b and 5.8 + 15i perpendicular to the ab plane."]}, "run_times": {"this_property": ["r²SCAN single point with independent-particle optics (24 atoms, 243 k-points, 254 bands, k·p interpolation between the k-points): 2.0 min on 16 vCPUs (Intel Xeon)."]}}